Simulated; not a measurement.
{"material": "amorphous SiO₂/largely crystalline HfO₂ with an oxide layer of 75% U and 25% Al", "family": "dipole layers between amorphous silica and largely crystalline hafnia", "design": {"dopant": "U", "codopant": "Al", "share": 25}, "added_cations_1e14_per_cm2": {"Al": 1.81, "U": 5.44}, "method": "Learned potentials made this structure. NEP89 quenched the two films, and PET-MAD relaxed them, and then, with every mass set to 25 u, melted the middle of the stack at 5000 K, held it at 3200 K for 4.5 ps, cooled it to 1400 K in 9 ps and then to 100 K, and relaxed it. r²SCAN at 500 eV (PAW, Γ point, dipole correction) then relaxed it for up to 12 steps, towards 0.12 eV/Å. Atoms tagged 0 stayed where the potentials put them, and those tagged 2 moved as one body. The undoped stacks' and crystalline oxides' values were calculated beforehand in the DFT code, with the same PAW files. A threshold shift is the vacuum step of a blank, which is the same stack with a layer of HfO₂, less this stack's.", "check_against_measurements": "This method missed its check: for six elements, differences between mean shifts were 0.32 V off, where 0.25 was allowed and predicting no change gives 0.44. That supports a large change's direction, and not its size. The other quantities are unchecked. Measured with Al alone, in other stacks: +40 mV for each 10¹⁴/cm² (Suarez-Segovia et al., IEEE Electron Device Letters), and +0.12 V for 0.56 nm of its oxide (Zheng et al., IEEE Transactions on Electron Devices, 2022). No measured shift was compared for U.", "limits": "There is no silicon channel, gate metal or fixed charge, and the layer was put at the interface by hand. The potentials have no explicit long-range electrostatics. PET-MAD's energies favour large dipoles more than r²SCAN's do, so it probably exaggerates differences between layers. The slab's free faces can set its gap. The melt's height is fixed by an assumed volume for each oxide, which the added thickness mostly repeats.", "note": "This is one small glass. Its step scatters from glass to glass by 0.6 to 1.2 V, depending on the layer, so only the mean of many is a prediction. A state's shares are as the DFT code divides it among the atoms, and another division would give other shares.", "zero_of_the_shifts": "The blank only adds HfO₂ to HfO₂, which should shift nothing, yet its vacuum step lies 0.26 ± 0.05 V from that of the stack with no layer, for an unknown cause. So the zero of these shifts is unsure by about that much, and those from the blank were mostly more negative than the measured ones. This layer's mean shift is negative from the blank and positive from the stack with no layer, so the calculation doesn't show which way it moves a threshold.", "threshold_shift_of_all_cells_V": {"mean": -0.113, "standard_error": 0.063, "cells": 118, "mean_from_the_stack_with_no_layer": 0.161}, "r2SCAN": {"vacuum_step_hafnia_less_silica_eV": -0.593, "slab_gap_eV": 1.007, "highest_filled_state_shares": {"Si": 0.0, "O": 0.96, "Hf": 0.04, "U": 0.0, "Al": 0.0}, "lowest_empty_state_shares": {"Si": 0.0, "O": 0.12, "Hf": 0.0, "U": 0.88, "Al": 0.0}, "threshold_shift_V": -1.033, "largest_force_left_eV_per_angstrom": 0.091, "dopants": {"Al": {"effective_coordination_number": 4.22, "oxygen_bond_angstrom": 1.785, "share_of_its_oxygens_on_Si": 0.11, "share_of_its_oxygens_on_Hf": 0.78}, "U": {"effective_coordination_number": 4.93, "oxygen_bond_angstrom": 2.047, "share_of_its_oxygens_on_Si": 0.3, "share_of_its_oxygens_on_Hf": 0.41}}, "Si_O_Si_bridges": 43, "oxygens_on_one_Si": 10, "O_O_bonds": 0}, "structure_from_the_learned_potentials": {"cell_angstrom": [10.5, 10.5, 30.0], "elements": "Si Si O O Si O O Si O Si Si Si O O O O Si Si O O O O Si O O O O O Si O Si O O O O O Si O Si O Si O O O O O O O O O Si O Si Si Si Si O Si O O O O O Si Si O O O O O O Si O O O O O O Hf O O O O O Hf O O Hf O Hf O O Hf O O O Hf Hf O Hf Hf O O Hf O O O O Hf Hf O Hf Hf Hf O O O O Hf O O O O O O O Hf O Hf Hf O O Hf O O O O Hf Hf Hf O Hf O O O U O O O Al O U O U O O U O O O O O O O U O O O Al O O U O", "tags": "10011110111001011101001010100101101010011100011111101000111000010011101011221221211222222111112112122221121222212121111222111111212221212121112211111111111111111111111111111", "positions_angstrom": [[6.93, 4.441, 12.248], [10.06, 7.42, 6.285], [2.42, 7.739, 7.424], [3.496, 8.132, 9.763], [1.988, 10.045, 14.823], [0.902, 3.409, 9.524], [7.047, 3.804, 10.73], [6.4, 3.985, 6.832], [5.393, 10.292, 10.485], [2.183, 1.072, 12.248], [9.0, 0.979, 11.65], [7.18, 6.887, 5.979], [9.618, 8.591, 7.337], [3.954, 8.93, 12.169], [2.889, 2.609, 8.348], [0.52, 9.317, 9.474], [10.325, 3.733, 10.645], [7.71, 4.73, 9.559], [6.654, 5.325, 5.889], [0.435, 4.616, 11.817], [2.307, 5.9, 5.628], [6.117, 7.909, 5.248], [3.987, 4.908, 11.568], [0.992, 3.598, 6.822], [4.116, 4.322, 10.029], [8.722, 7.001, 5.419], [9.516, 7.519, 10.918], [6.251, 1.048, 8.396], [8.091, 9.01, 7.702], [7.99, 5.696, 12.332], [3.432, 8.661, 8.274], [1.82, 0.705, 10.683], [9.768, 2.307, 11.209], [0.709, 1.144, 8.269], [9.283, 4.601, 9.791], [4.889, 4.062, 7.401], [8.029, 6.943, 11.263], [2.571, 5.163, 8.102], [4.986, 8.916, 5.873], [1.459, 8.224, 11.57], [1.504, 0.078, 9.198], [6.874, 1.664, 16.599], [0.806, 8.001, 5.381], [0.138, 6.085, 7.046], [6.625, 2.439, 6.25], [3.824, 1.109, 12.225], [7.681, 0.965, 10.728], [5.666, 7.727, 17.55], [5.432, 5.018, 12.286], [7.355, 6.295, 9.914], [3.037, 7.918, 11.295], [2.778, 10.134, 8.266], [0.062, 8.749, 10.926], [1.266, 2.675, 8.157], [3.678, 4.028, 8.468], [6.469, 0.862, 6.771], [3.377, 6.395, 11.568], [4.775, 10.313, 11.987], [7.226, 3.388, 13.45], [7.447, 4.266, 8.031], [7.717, 10.283, 6.715], [4.834, 8.659, 7.48], [3.55, 8.438, 5.187], [6.733, 0.193, 9.694], [1.484, 5.181, 6.876], [7.299, 7.582, 7.465], [1.797, 10.376, 13.261], [7.681, 9.457, 9.194], [8.556, 0.99, 13.217], [5.354, 0.035, 5.846], [6.002, 10.41, 13.069], [2.321, 7.546, 5.809], [8.35, 3.716, 16.228], [7.452, 6.232, 15.797], [3.65, 4.34, 24.762], [6.095, 7.834, 24.81], [5.146, 0.54, 20.969], [6.415, 6.082, 22.998], [7.532, 0.834, 23.278], [1.722, 6.85, 19.111], [3.694, 6.079, 22.802], [10.01, 5.355, 17.427], [2.52, 7.923, 21.184], [8.948, 9.582, 22.801], [7.532, 4.333, 23.284], [8.902, 7.834, 24.759], [3.648, 0.835, 24.753], [2.283, 7.831, 23.279], [6.09, 0.83, 24.803], [10.394, 3.233, 17.28], [10.393, 8.963, 20.189], [8.944, 8.002, 14.141], [8.56, 9.43, 20.55], [7.601, 7.735, 21.128], [8.896, 0.836, 24.754], [6.624, 5.35, 18.645], [1.531, 2.551, 20.083], [10.196, 6.082, 24.387], [1.265, 9.415, 17.865], [2.283, 4.333, 23.284], [4.948, 9.58, 24.381], [6.414, 2.584, 22.996], [1.168, 9.583, 23.0], [1.768, 5.593, 17.552], [2.471, 0.665, 15.865], [6.094, 4.329, 24.813], [4.954, 7.329, 20.503], [8.942, 2.587, 22.802], [4.945, 6.081, 24.389], [2.28, 0.834, 23.282], [3.693, 2.59, 22.803], [6.507, 5.919, 20.552], [7.535, 7.832, 23.283], [6.865, 3.358, 17.852], [1.164, 6.082, 22.992], [8.782, 3.082, 18.632], [3.054, 9.593, 19.383], [1.201, 4.019, 18.67], [4.553, 2.373, 20.71], [8.9, 4.34, 24.759], [3.696, 9.58, 22.797], [1.163, 2.583, 22.992], [2.518, 1.184, 21.199], [6.872, 9.496, 19.146], [7.861, 0.737, 21.186], [2.326, 4.23, 21.107], [2.837, 0.505, 17.853], [8.992, 0.122, 18.484], [10.195, 9.581, 24.389], [3.282, 5.98, 20.521], [0.845, 7.83, 24.809], [0.839, 0.834, 24.811], [4.945, 2.582, 24.388], [3.465, 2.108, 19.013], [0.843, 4.33, 24.81], [5.557, 4.096, 16.557], [3.652, 7.833, 24.752], [4.312, 9.269, 20.845], [10.194, 2.583, 24.386], [5.054, 5.839, 17.216], [10.262, 2.121, 20.594], [8.38, 2.578, 20.581], [6.419, 9.581, 22.99], [8.942, 6.084, 22.801], [3.303, 6.227, 16.207], [6.521, 9.476, 17.211], [6.212, 8.838, 15.235], [1.421, 4.026, 16.006], [3.084, 4.067, 12.611], [2.307, 7.154, 15.12], [4.952, 4.649, 20.858], [7.56, 9.252, 13.729], [6.336, 2.566, 19.616], [8.032, 2.182, 15.005], [0.412, 9.678, 15.298], [2.872, 8.729, 14.943], [1.289, 4.274, 13.705], [0.781, 6.989, 16.091], [1.351, 2.276, 12.954], [9.885, 1.737, 15.929], [0.969, 1.545, 18.096], [1.798, 6.18, 13.788], [4.782, 10.442, 17.371], [3.67, 5.366, 18.579], [10.048, 10.171, 17.004], [9.982, 4.82, 14.427], [7.713, 4.402, 21.195], [8.763, 8.349, 17.014], [1.504, 8.541, 19.624], [9.776, 10.023, 11.633], [8.163, 10.398, 15.479], [9.271, 6.48, 15.883], [7.195, 8.164, 11.947]]}, "structure_after_r2SCAN": {"cell_angstrom": [10.5, 10.5, 30.0], "elements": "Si Si O O Si O O Si O Si Si Si O O O O Si Si O O O O Si O O O O O Si O Si O O O O O Si O Si O Si O O O O O O O O O Si O Si Si Si Si O Si O O O O O Si Si O O O O O O Si O O O O O O Hf O O O O O Hf O O Hf O Hf O O Hf O O O Hf Hf O Hf Hf O O Hf O O O O Hf Hf O Hf Hf Hf O O O O Hf O O O O O O O Hf O Hf Hf O O Hf O O O O Hf Hf Hf O Hf O O O U O O O Al O U O U O O U O O O O O O O U O O O Al O O U O", "tags": "10011110111001011101001010100101101010011100011111101000111000010011101011221221211222222111112112122221121222212121111222111111212221212121112211111111111111111111111111111", "positions_angstrom": [[6.935, 4.369, 12.227], [10.06, 7.42, 6.285], [2.42, 7.739, 7.424], [3.518, 8.103, 9.75], [1.977, 9.874, 14.764], [0.927, 3.407, 9.536], [7.019, 3.746, 10.706], [6.4, 3.985, 6.832], [5.382, 10.268, 10.478], [2.193, 0.969, 12.233], [9.017, 0.883, 11.603], [7.18, 6.887, 5.979], [9.618, 8.591, 7.337], [3.971, 8.876, 12.159], [2.889, 2.609, 8.348], [0.536, 9.277, 9.433], [10.314, 3.648, 10.637], [7.702, 4.678, 9.556], [6.654, 5.325, 5.889], [0.351, 4.501, 11.874], [2.307, 5.9, 5.628], [6.117, 7.909, 5.248], [4.013, 4.856, 11.549], [0.992, 3.598, 6.822], [4.162, 4.315, 10.005], [8.722, 7.001, 5.419], [9.531, 7.441, 10.864], [6.251, 1.048, 8.396], [8.091, 9.01, 7.702], [7.996, 5.623, 12.294], [3.432, 8.661, 8.274], [1.835, 0.652, 10.667], [9.794, 2.195, 11.148], [0.709, 1.144, 8.269], [9.27, 4.522, 9.8], [4.889, 4.062, 7.401], [8.05, 6.866, 11.221], [2.571, 5.163, 8.102], [4.986, 8.916, 5.873], [1.472, 8.138, 11.521], [1.498, 0.059, 9.179], [6.772, 1.427, 16.499], [0.806, 8.001, 5.381], [0.138, 6.085, 7.046], [6.625, 2.439, 6.25], [3.826, 1.044, 12.247], [7.663, 0.923, 10.743], [5.649, 7.442, 17.366], [5.437, 4.934, 12.326], [7.354, 6.242, 9.884], [3.062, 7.863, 11.274], [2.778, 10.134, 8.266], [0.084, 8.668, 10.868], [1.266, 2.675, 8.157], [3.678, 4.028, 8.468], [6.469, 0.862, 6.771], [3.431, 6.351, 11.562], [4.787, 10.26, 11.986], [7.278, 3.278, 13.382], [7.447, 4.266, 8.031], [7.717, 10.283, 6.715], [4.834, 8.659, 7.48], [3.55, 8.438, 5.187], [6.718, 0.174, 9.686], [1.484, 5.181, 6.876], [7.299, 7.582, 7.465], [1.798, 10.255, 13.212], [7.677, 9.448, 9.192], [8.604, 0.868, 13.186], [5.354, 0.035, 5.846], [6.013, 10.355, 13.075], [2.321, 7.546, 5.809], [8.244, 3.472, 16.105], [7.502, 6.0, 15.659], [3.604, 3.973, 24.631], [6.05, 7.467, 24.679], [5.115, 0.192, 20.845], [6.37, 5.716, 22.867], [7.486, 0.468, 23.147], [1.652, 6.538, 18.986], [3.649, 5.712, 22.671], [10.037, 5.056, 17.278], [2.465, 7.589, 21.042], [8.903, 9.215, 22.67], [7.487, 3.967, 23.153], [8.857, 7.468, 24.628], [3.603, 0.468, 24.622], [2.238, 7.465, 23.149], [6.045, 0.463, 24.672], [10.299, 2.974, 17.203], [10.345, 8.708, 19.899], [8.949, 7.852, 13.998], [8.522, 9.077, 20.454], [7.585, 7.377, 20.996], [8.851, 0.47, 24.623], [6.556, 5.067, 18.544], [1.493, 2.235, 19.996], [10.151, 5.715, 24.256], [1.311, 9.116, 17.681], [2.238, 3.967, 23.153], [4.903, 9.213, 24.25], [6.368, 2.218, 22.865], [1.123, 9.216, 22.869], [1.725, 5.316, 17.455], [2.53, 0.475, 15.789], [6.049, 3.962, 24.682], [4.917, 6.985, 20.389], [8.897, 2.221, 22.671], [4.9, 5.714, 24.258], [2.235, 0.467, 23.151], [3.648, 2.223, 22.672], [6.48, 5.586, 20.485], [7.49, 7.465, 23.152], [6.798, 3.116, 17.804], [1.119, 5.715, 22.862], [8.72, 2.84, 18.511], [3.035, 9.255, 19.259], [1.222, 3.645, 18.482], [4.51, 2.018, 20.632], [8.855, 3.973, 24.628], [3.651, 9.213, 22.666], [1.118, 2.216, 22.861], [2.475, 0.832, 21.046], [6.847, 9.086, 19.066], [7.822, 0.376, 21.045], [2.264, 3.892, 20.978], [2.891, 0.204, 17.76], [8.815, -0.032, 18.294], [10.15, 9.215, 24.258], [3.251, 5.634, 20.434], [0.8, 7.463, 24.678], [0.794, 0.467, 24.68], [4.9, 2.216, 24.257], [3.414, 1.801, 18.905], [0.798, 3.963, 24.679], [5.498, 3.824, 16.454], [3.607, 7.466, 24.621], [4.288, 8.922, 20.736], [10.149, 2.216, 24.255], [4.988, 5.545, 17.143], [10.208, 1.765, 20.401], [8.337, 2.218, 20.473], [6.374, 9.214, 22.859], [8.897, 5.718, 22.67], [3.268, 5.974, 16.113], [6.555, 9.17, 17.129], [6.224, 8.589, 15.103], [1.38, 3.748, 15.786], [3.08, 3.96, 12.51], [2.301, 6.978, 15.08], [4.899, 4.314, 20.735], [7.562, 9.11, 13.658], [6.289, 2.23, 19.501], [7.908, 1.952, 14.936], [0.408, 9.53, 15.237], [2.853, 8.548, 14.862], [1.309, 4.122, 13.683], [0.795, 6.807, 16.048], [1.334, 2.157, 12.929], [9.792, 1.513, 15.815], [0.862, 1.172, 17.955], [1.818, 6.026, 13.714], [4.807, 10.126, 17.32], [3.615, 5.044, 18.476], [10.095, 9.976, 17.012], [9.913, 4.77, 14.426], [7.664, 4.043, 21.059], [8.724, 8.133, 16.938], [1.497, 8.224, 19.503], [9.78, 9.932, 11.571], [8.105, 10.165, 15.398], [9.298, 6.309, 15.749], [7.188, 8.089, 11.875]]}, "run_times": ["melt and quench of 2 cells with the learned potential PET-MAD, 64 runs (173 atoms): 2,999 to 6,741 s each on 4 vCPUs (AMD EPYC, Intel Xeon).", "r²SCAN relaxation, 126 runs (173 atoms): 633 to 6,068 s each on 16 vCPUs (AMD EPYC, Intel Xeon).", "HSE06 single point, 4 runs (173 atoms): 687 to 966 s each on 16 vCPUs (AMD EPYC, Intel Xeon)."]}